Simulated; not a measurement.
{"formula": "SrRhO3", "space_group": "Pnma", "property": "orbital make-up of the electronic states", "method": {"name": "r²SCAN, with Löwdin's projections of the states", "program": "our DFT code", "known_error": "In our tests on 61 crystals, our DFT code and VASP agreed within 0.05 eV on a centre and 1 point on a share nine times in ten, but another choice of orbitals often changes a share by 10 to 60% of itself, and typically moves a centre by 0.1 eV, or by 0.3 for an early metal's d and 0.7 for a metal's p."}, "notes": ["Our DFT code projects the states on free atoms' orbitals, made orthogonal by Löwdin's method, and our own script averages over energy, so counts and shares are approximate.", "A shell's centre is the mean energy of the middle 80% of its filled states, over all its element's atoms, and its marks are the means around their 10% and 90% points. Its count includes its share of the bonds, so a formally empty shell has one too.", "What a shell has below the lowest energy that is counted, as in the 2s bands of N, O and F, is left out, so its count can be short.", "Energies are from the Fermi level, and states are counted down to −12 eV. A shell may have gaps between its marks, so its centre is a mean and needn't be a level. Weight in a distant band can pull a mark far out, and the centre too.", "Densities of states are of both spins, and are converged to about 5%, except beside narrow peaks and in dips. Those at the Fermi level are averaged over about 0.1 eV, so beside a steep edge they take in its tail.", "The rest of the states lies in shells that aren't named, such as most elements' outer s, or in no orbital, as between the atoms. Most metals' empty p shells aren't projected on, so their neighbours' counts and shares take in part of that weight.", "The empty d shell of Sr is projected on for the shares, and not for the counts.", "The d shell of Sr is wide enough to take in part of the neighbours' states, so its weight at the Fermi level can be too high.", "The remaining notes are on the crystal's structure and ground state.", "Without a U, r²SCAN can turn an insulating oxide or halide with moments into a metal.", "r²SCAN can give a metal moments that are too large, or that the real one lacks, and can choose the wrong order."], "caution": "The crystal's structure or ground state is in some doubt; see the notes after the results.", "structure": {"cell": {"a": 5.564, "b": 7.85, "c": 5.554}, "sites": [["Sr", "4c", 0.0358, 0.25, 0.4942], ["Rh", "4a", 0, 0, 0], ["O", "4c", 0.489, 0.25, 0.5697], ["O", "8d", 0.2095, 0.5358, 0.7094]], "relaxed_in": "r²SCAN", "starting_structure": "a calculated one from the Materials Project"}, "values": {"filled_shells": {"Rh 4d": {"electrons_per_atom": 7.0, "centre_eV": -3.51, "lower_mark_eV": -6.4, "upper_mark_eV": -0.4}, "O 2p": {"electrons_per_atom": 5.0, "centre_eV": -3.38, "lower_mark_eV": -6.1, "upper_mark_eV": -0.9}}, "states_at_the_fermi_level_per_eV_per_atom": 0.41, "mean_states_per_eV_per_atom_in_ranges_from_the_fermi_level": {"−1.5 to 0 eV": 0.62, "−0.3 to 0 eV": 0.52, "0 to 0.3 eV": 0.35, "0 to 1.5 eV": 0.26}, "shares_at_the_fermi_level_percent": {"Rh 4d": 53, "O 2p": 42, "Sr 4d": 2, "the rest": 3}, "states_at_the_fermi_level_per_eV_per_atom_of_its_element": {"Sr 4d": 0.047, "Rh 4d": 1.09, "O 2p": 0.29}}, "ground_state": {"method": "r²SCAN", "program": "our DFT code", "energy_above_hull_meV_per_atom": 19, "magnetic_order": "ferromagnetic"}, "notes_on_the_results": {"notes": ["Within 1.5 eV of the Fermi level the density of states, per eV and atom and averaged over about 0.1 eV, is highest (1.05) at −0.40 eV. It stays above half of that from −0.97 to −0.18 eV. Within 1.5 eV of the Fermi level it is lowest (0.12) at +0.65 eV.", "The remaining notes are on the crystal's structure and ground state.", "The crystal lies 19 meV per atom above another structure of this formula, one built by analogy with a form of CaRhO₃, in space group Cmcm.", "The ground state leaves out spin–orbit coupling, which is strong on Rh, and can change or remove the moments, and with them the order and any gap."]}, "run_times": {"this_property": ["Our DFT code, r²SCAN single point with density of states, 2 runs (20 atoms, 245 k-points, 1,296-point k-mesh for the density of states, spin-polarised): 78 to 91 s each on 16 vCPUs (AMD EPYC).", "Of these, the runs added for the analysis of the shells (methods run: r²SCAN) used 21 vCPU-minutes.", "Of these, the runs added for the analysis of the Fermi level (methods run: r²SCAN) used 24 vCPU-minutes.", "A calculation may also rest on runs that weren't added for it."]}}